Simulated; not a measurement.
{"formula": "LaCuAgSi2", "space_group": "I-4m2", "property": "optical response and colour of a metal", "method": {"name": "r²SCAN", "program": "dft", "known_error": "In our tests on 21 metals, its reflectance near 633 nm missed the measured one by 4 percentage points in the median, but by 19 to 28 in copper, TiN and AuAl₂, and in an earlier test by 38 in VN."}, "notes": ["The spectrum is that of independent particles, without local fields or spin–orbit coupling. The free electrons' damping isn't calculated, but taken as 0.1 eV. The transitions between bands are smeared by 0.1 eV, and their lifetimes, which would smooth peaks and dips, are left out.", "A reflectance is a flat surface's at normal incidence, and the colour is that of its mirror reflection in daylight. They and ε are means over polarisations. The film is free-standing and has that mean ε, and the sunlight is AM1.5G. The sphere is far smaller than the wavelength, and a value for a range is a mean over photon energy. The dip is the lowest clear local minimum from 390 to 750 nm, and its place is only rough.", "r²SCAN puts the filled d bands of Cu and Ag too high, so any transitions from them begin too low, in a true metal by some tenths of an eV. r²SCAN misplaces the f levels of La, so the transitions from or to them are unreliable.", "The lowest plasmon is taken as the first energy at which ε₁ rises through zero with an ε₂ under 2, or under 5 if that zero is sharp. The strongest peak of energy loss can lie far higher. Over 8 eV ε₁ often grazes zero, so the plasmon can be many eV wide, and another zero could have counted. Its energy hasn't been tested against measurement."], "values": {"unscreened_plasma_energy_of_free_electrons_eV": 4.63, "polarisation_of_plasmon_and_onset": "none, as they are those of the mean ε", "lowest_plasmon_eV": 14.25, "interband_onset_eV": 0.35, "reflectance_percent": {"450 nm": 48, "550 nm": 46, "633 nm": 45, "650 nm": 45}, "permittivity_at_633_nm": {"ε1": 5.0, "ε2": 15}, "dip_in_reflectance": {"wavelength_nm": 690, "reflectance_percent": 45}, "interband_ε2": {"0.5 eV": 4.7, "0.75 eV": 23, "1 eV": 26, "1.25 eV": 22, "1.5 eV": 16, "2 eV": 15, "3 eV": 14, "5 eV": 8.9}, "colour_CIELAB": {"L*": 74, "a*": -1, "b*": -2, "C*": 2}, "sunlight_absorbed_by_an_opaque_piece_percent": 48, "daylight_through_a_10_nm_film_percent": 27, "width_of_hyperbolic_range_eV": 0.0, "absorption_of_a_small_sphere_in_water_um2_per_um3": {"400 to 700 nm": 14, "700 to 1350 nm": 7.2}, "mean_interband_ε2_from_800_to_2500_nm": 20}, "structure": {"cell": {"a": 4.238, "c": 10.276}, "sites": [["La", "2a", 0, 0, 0], ["Cu", "2c", 0, 0.5, 0.25], ["Ag", "2d", 0, 0.5, 0.75], ["Si", "4e", 0, 0, 0.384]], "relaxed_in": "r²SCAN", "starting_structure": "a calculated one from the Open Quantum Materials Database"}, "ground_state": {"method": "r²SCAN", "program": "dft", "energy_above_hull_meV_per_atom": 35, "magnetic_order": "none"}, "notes_on_the_results": {"notes": ["The mean ε₁ first rises through zero at 0.75 eV, but with an ε₂ of 27 that is too damped to count as a plasmon. The lowest zero that is sharp, or has little loss, is the plasmon at 14.25 eV.", "Up to 8 eV, the mean ε₂ of the transitions between bands has local peaks of 28 at 0.9 eV and 17 at 2.5 eV. It first reaches 1 at 0.35 eV. A clear window, in which it stays under 1 just above the plasmon, is looked for only where the plasmon lies under 5 eV.", "At 633 nm, depending on the polarisation, it reflects 43% across c and 50% along c, a contrast of 7 points.", "The absorption of a small sphere of it in water has no strong, clear peak between 0.5 and 5 eV, but rises to 52 μm² per μm³ by 5 eV. The sphere's plasmon needs ε₁ near −3.5 and a small ε₂.", "From 2.46 eV to 3.43 eV, ε₁ is negative for one polarisation and positive for another, and that is the widest of several such stretches. But to count as hyperbolic it has to be larger in size than ε₂ in both, and no such range is 0.05 eV wide. Within that stretch it comes nearest at 2.90 eV, where ε is 2.7 + 15i across c and −2.4 + 13i along c."]}, "run_times": {"this_property": ["r²SCAN single point with independent-particle optics (5 atoms, 600 k-points, 69 bands, k·p interpolation between the k-points): 33 s on 4 vCPUs (AMD EPYC)."]}}